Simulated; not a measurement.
{"formula": "KCdZnF6", "space_group": "P312", "property": "orbital make-up of the electronic states", "method": {"name": "r²SCAN, with Löwdin's projections of the states", "program": "our DFT code", "known_error": "In our tests on 61 crystals, our DFT code and VASP agreed within 0.05 eV on a centre and 1 point on a share nine times in ten, but another choice of orbitals often changes a share by 10 to 60% of itself, and typically moves a centre by 0.1 eV, or by 0.3 for an early metal's d and 0.7 for a metal's p."}, "notes": ["Our DFT code projects the states on free atoms' orbitals, made orthogonal by Löwdin's method, and our own script averages over energy, so counts and shares are approximate.", "A shell's centre is the mean energy of the middle 80% of its filled states, over all its element's atoms, and its marks are the means around their 10% and 90% points. Its count includes its share of the bonds, so a formally empty shell has one too.", "What a shell has below the lowest energy that is counted, as in the 2s bands of N, O and F, is left out, so its count can be short.", "In our tests against measurement (in arXiv:1505.05245 and arXiv:2007.11150), r²SCAN put the d states of Zn and Cd 1.6 to 3.2 eV too high.", "Energies are from the Fermi level, and states are counted down to −12 eV, or −17 for K 3p, Cd 4d and Zn 3d. A shell may have gaps between its marks, so its centre is a mean and needn't be a level. Weight in a distant band can pull a mark far out, and the centre too.", "Densities of states are of both spins, and are converged to about 5%, except beside narrow peaks and in dips. Those at the Fermi level are averaged over about 0.1 eV, so beside a steep edge they take in its tail.", "The empty d shell of K isn't projected on, though those of Ca, Sr and Ba are. So the other atoms' figures take in part of that weight, and can read up to about a fifth higher than they would beside one of those three.", "The rest of the states lies in shells that aren't named, such as most elements' outer s, or in no orbital, as between the atoms. Most metals' empty p shells aren't projected on, so their neighbours' counts and shares take in part of that weight.", "The remaining notes are on the crystal's structure and ground state.", "Without a U, r²SCAN can turn an insulating oxide or halide with moments into a metal.", "r²SCAN can give a metal moments that are too large, or that the real one lacks, and can choose the wrong order."], "caution": "The crystal's structure or ground state is in some doubt; see the notes after the results.", "structure": {"cell": {"a": 5.587, "c": 5.516}, "sites": [["K", "1a", 0, 0, 0], ["Cd", "1d", "1/3", "2/3", 0.5], ["Zn", "1f", "2/3", "1/3", 0.5], ["F", "6l", 0.392, 0.0328, 0.7004]], "relaxed_in": "r²SCAN", "starting_structure": "a calculated one from the Alexandria database"}, "values": {"filled_shells": {"K 3p": {"electrons_per_atom": 6.0, "centre_eV": -9.61, "lower_mark_eV": -9.6, "upper_mark_eV": -9.6}, "Cd 4d": {"electrons_per_atom": 9.9, "centre_eV": -5.21, "lower_mark_eV": -5.8, "upper_mark_eV": -2.5}, "Zn 3d": {"electrons_per_atom": 9.7, "centre_eV": -4.31, "lower_mark_eV": -5.3, "upper_mark_eV": -1.5}, "F 2p": {"electrons_per_atom": 5.7, "centre_eV": -1.96, "lower_mark_eV": -4.4, "upper_mark_eV": -0.7}}, "states_at_the_fermi_level_per_eV_per_atom": 0.66, "mean_states_per_eV_per_atom_in_ranges_from_the_fermi_level": {"−1.5 to 0 eV": 1.27, "−0.3 to 0 eV": 0.37, "0 to 0.3 eV": 0.37, "0 to 1.5 eV": 0.075}, "shares_at_the_fermi_level_percent": {"F 2p": 72, "Zn 3d": 22, "Cd 4d": 4, "the rest": 1}, "states_at_the_fermi_level_per_eV_per_atom_of_its_element": {"Cd 4d": 0.26, "Zn 3d": 1.31, "F 2p": 0.72}}, "ground_state": {"method": "r²SCAN", "program": "our DFT code", "energy_above_hull_meV_per_atom": 78, "magnetic_order": "ferromagnetic", "kind_of_order_is_decided_in_this_method": false}, "notes_on_the_results": {"notes": ["Within 1.5 eV of the Fermi level the density of states, per eV and atom and averaged over about 0.1 eV, is highest (3.23) at −1.35 eV. It stays above half of that from −1.63 to −1.12 eV, which reaches beyond those 1.5 eV. Within 1.5 eV of the Fermi level it is lowest (0.000) at the upper end of that range.", "The remaining notes are on the crystal's structure and ground state.", "The magnetic order is undecided, since the lowest states are too close to rank with confidence.", "The Zn ions lie on a symmetry axis and, by a rough count from the net moment, may have their d level partly filled. Uniform strains that split it led to no clearly lower state, but no run started from a Jahn–Teller distortion that alternates from ion to ion. So r²SCAN could have missed a gap that needs such a distortion, or an order of the orbitals or charges."]}, "run_times": {"this_property": ["Our DFT code, r²SCAN single point with density of states (9 atoms, 448 k-points, 2,352-point k-mesh for the density of states, spin-polarised): 94 s on 16 vCPUs (Intel Xeon)."]}}